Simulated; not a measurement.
{"material": "amorphous Al₀.₉Hf₀.₁O₁.₅₅ on monolayer MoTe₂", "family": "amorphous insulators on monolayer channels", "design": {"channel": "MoTe2", "host": "Al", "guest": "Hf", "share": 0.1, "nitrogen": 0}, "what": "one periodic stack of amorphous Al₀.₉Hf₀.₁O₁.₅₅ and monolayer MoTe₂, with two interfaces", "formula": "Al58Hf6Mo12H8O103Te24", "method": "A stack is periodic, with one perfect trigonal prismatic sheet of 12 formula units between the two faces of a film of the insulator. The film was melted and quenched alone by the learned potential PET-MAD, with every mass set to 25 u, and four hydrogens on each face, which extra anions balance (two H₂O in an oxide). Restraints kept it within 21 Å, the anions apart, and each hydrogen on an anion near its face. That potential, with D3's dispersion, laid the sheet on the film and set the stack's height. Then r²SCAN+rVV10 relaxed its atoms for up to about eight steps at Γ, and r²SCAN at one other k-point lined up the sheet and the film's middle by the potentials at their atoms. The insulator's edges are medians over 6 cells of the glass alone, which PET-MAD quenched and r²SCAN relaxed. They are from PBE0 with 1/ε∞ of exact exchange, in one snapshot of PET-MAD's zero-point and 300 K vibrations. The sheet is cut from the 2H crystal, as r²SCAN+rVV10 relaxes that. Its edges are the free sheet's in HSE06, each moved as spin–orbit coupling moves r²SCAN's. The code is our DFT code, but for the crystal, the spin–orbit shifts and the glass's ε∞, which are VASP's.", "check_against_measurements": {"summary": "This method failed its check, against 20 barriers for holes by photoemission on MoS₂ and WS₂ of one or more layers. A change of insulator was 1.31 eV off (root mean square), where 0.5 was allowed and predicting no change gives 1.28. The values were 1.0 eV off, and the worst, one each of TiO₂ and ZnO, 2.5 eV. Three changes of channel on silica were 0.95 eV off, against 0.57. Six conduction edges by internal photoemission were from 0.4 eV too low to 1.4 eV too high. These figures are from before hydrogen was tethered to the anions in the melt. The channel's gap, which the barrier for electrons subtracts, is unchecked, as are the density, the permittivity and the bonds.", "properties": {}}, "caveats": ["The barriers rest on the dipoles of the film's faces, which the potential and the assumed amount of hydrogen set, and the standard errors leave that out. The potential feels no long-range field, and nothing keeps a film unpolarised. So a stack's barriers are for the film's middle, between faces whose own can differ by 2 eV. An insulator that is grown on a sheet may meet it quite differently, and its screening of the sheet's gap isn't included.", "A stack has a gap if r²SCAN gives it over 0.3 eV at its one k-point. The others are averaged in, and the mean is unsound if they are the majority.", "By our own rule, a cell is partly crystallised if its cations' strongest Bragg peak is over half a perfect crystal's. Glassy ones have 0.15 to 0.4 of it, and some lie between.", "The hybrid's gaps of these glasses can miss those of real films by about 2 eV either way. Silica's is 9.9 eV against a measured 8.9 (Afanas'ev and Stesmans, 2000).", "The quick quench leaves defects in some films, such as molecules of water, or silicon with under four anions."], "this_stack": {"electron_barrier_ev": 1.351, "hole_barrier_ev": 4.383, "r2scan_gap_at_one_k_point_ev": 1.506}, "mean_of_all_stacks": {"electron_barrier_ev": 1.473, "hole_barrier_ev": 4.26, "percent_with_a_gap": 100.0}, "partly_crystallised": false, "strongest_bragg_peak_of_the_cations": 0.194, "closest_pair_across_without_hydrogen": {"atoms": "Te–O", "angstrom": 3.06}, "hydrogens_on_no_anion": 0, "oxygens_with_two_or_more_hydrogens": 0, "quench_ps": 14.1, "structure_from_learned_potential": {"lattice_angstrom": [[12.271, 0.0, 0.0], [-6.135, 10.627, 0.0], [0.0, 0.0, 24.952]], "sites_fractional": [["Mo", 0.1385, 0.6634, 0.0645], ["Te", 0.8068, 0.3315, 0.992], ["Te", 0.8048, 0.331, 0.1369], ["Mo", 0.3057, 0.9973, 0.0647], ["Te", 0.973, 0.6635, 0.9916], ["Te", 0.9715, 0.6639, 0.1362], ["Mo", 0.139, 0.166, 0.0658], ["Te", 0.8056, 0.8297, 0.9908], ["Te", 0.8012, 0.8286, 0.1329], ["Mo", 0.3043, 0.4967, 0.0644], ["Te", 0.9756, 0.1676, 0.9925], ["Te", 0.9688, 0.1623, 0.1362], ["Mo", 0.472, 0.83, 0.0634], ["Te", 0.1382, 0.4972, 0.9919], ["Te", 0.1387, 0.4968, 0.1368], ["Mo", 0.4724, 0.3301, 0.0641], ["Te", 0.1392, 0.0013, 0.9941], ["Te", 0.1365, 0.995, 0.1357], ["Mo", 0.6365, 0.6615, 0.0621], ["Te", 0.3048, 0.33, 0.9927], ["Te", 0.3075, 0.3317, 0.1367], ["Mo", 0.8054, 0.9979, 0.0626], ["Te", 0.4693, 0.662, 0.9911], ["Te", 0.4729, 0.6637, 0.1355], ["Mo", 0.6391, 0.1656, 0.0639], ["Te", 0.3044, 0.8298, 0.9924], ["Te", 0.3065, 0.83, 0.1363], ["Mo", 0.8059, 0.4975, 0.064], ["Te", 0.471, 0.163, 0.9921], ["Te", 0.472, 0.1641, 0.1367], ["Mo", 0.9713, 0.8296, 0.0633], ["Te", 0.6387, 0.4948, 0.9911], ["Te", 0.6388, 0.498, 0.1357], ["Mo", 0.972, 0.3316, 0.0646], ["Te", 0.6382, 0.9981, 0.9913], ["Te", 0.6391, 0.9981, 0.1343], ["O", 0.8547, 0.5996, 0.7102], ["O", 0.431, 0.6756, 0.5178], ["O", 0.6303, 0.4361, 0.44], ["O", 0.3721, 0.9523, 0.6964], ["Al", 0.7618, 0.0457, 0.812], ["O", 0.9865, 0.8999, 0.7144], ["O", 0.3299, 0.3595, 0.3967], ["Al", 0.6944, 0.4491, 0.367], ["Hf", 0.4078, 0.038, 0.5042], ["O", 0.6669, 0.7466, 0.4145], ["O", 0.0371, 0.1301, 0.6807], ["Al", 0.6213, 0.9461, 0.5381], ["O", 0.6832, 0.444, 0.5425], ["Al", 0.5575, 0.3448, 0.7053], ["O", 0.3341, 0.837, 0.4985], ["O", 0.0338, 0.665, 0.358], ["Al", 0.3119, 0.1339, 0.3154], ["Al", 0.1649, 0.1977, 0.2701], ["O", 0.8864, 0.0353, 0.7749], ["Al", 0.9609, 0.2761, 0.3851], ["O", 0.1425, 0.9047, 0.8904], ["Al", 0.922, 0.759, 0.5565], ["Al", 0.0886, 0.8169, 0.8322], ["O", 0.0494, 0.7271, 0.543], ["O", 0.5778, 0.0857, 0.6541], ["Al", 0.6708, 0.6548, 0.3604], ["O", 0.4184, 0.7326, 0.4098], ["O", 0.4847, 0.8729, 0.5828], ["Hf", 0.8504, 0.4751, 0.6513], ["Al", 0.1488, 0.2699, 0.6452], ["Al", 0.1758, 0.8672, 0.5774], ["Al", 0.7975, 0.3335, 0.317], ["Al", 0.3277, 0.3556, 0.7403], ["O", 0.1248, 0.5452, 0.7591], ["O", 0.2594, 0.7974, 0.6124], ["O", 0.3547, 0.2442, 0.5815], ["O", 0.581, 0.0366, 0.4975], ["Al", 0.9365, 0.1545, 0.7226], ["Al", 0.3529, 0.7447, 0.5497], ["Al", 0.7337, 0.1573, 0.6314], ["O", 0.6642, 0.8539, 0.4976], ["O", 0.4125, 0.0783, 0.3112], ["O", 0.7719, 0.304, 0.6039], ["Al", 0.5291, 0.7186, 0.4548], ["Al", 0.3675, 0.6812, 0.3384], ["O", 0.256, 0.5835, 0.6816], ["O", 0.2703, 0.201, 0.7643], ["Al", 0.8422, 0.5946, 0.7824], ["O", 0.2026, 0.0723, 0.2583], ["O", 0.1376, 0.3082, 0.2402], ["O", 0.6505, 0.4192, 0.649], ["Al", 0.7281, 0.0597, 0.3293], ["O", 0.1627, 0.1443, 0.4764], ["O", 0.0149, 0.4047, 0.43], ["Al", 0.1963, 0.6428, 0.6352], ["O", 0.7657, 0.2847, 0.4874], ["O", 0.6846, 0.944, 0.268], ["O", 0.1448, 0.6432, 0.4451], ["O", 0.489, 0.5569, 0.4622], ["O", 0.2748, 0.4475, 0.7766], ["O", 0.4638, 0.1142, 0.4356], ["Al", 0.7272, 0.9514, 0.6521], ["Al", 0.4273, 0.9611, 0.341], ["Al", 0.4252, 0.9409, 0.6315], ["O", 0.3529, 0.0156, 0.5937], ["O", 0.1948, 0.0523, 0.659], ["O", 0.3687, 0.8137, 0.3044], ["O", 0.1129, 0.236, 0.8413], ["O", 0.2056, 0.9034, 0.7779], ["O", 0.0936, 0.6826, 0.8425], ["Al", 0.4127, 0.5216, 0.5259], ["Hf", 0.025, 0.0051, 0.6195], ["O", 0.8794, 0.3738, 0.7046], ["Al", 0.3956, 0.4311, 0.3324], ["O", 0.9288, 0.7491, 0.8065], ["O", 0.0366, 0.559, 0.6499], ["O", 0.2142, 0.1016, 0.3718], ["O", 0.0449, 0.9822, 0.8106], ["O", 0.208, 0.9697, 0.5172], ["O", 0.7639, 0.1906, 0.2899], ["Al", 0.5365, 0.8136, 0.7526], ["O", 0.8976, 0.5407, 0.4728], ["Al", 0.0701, 0.9674, 0.4796], ["O", 0.3696, 0.7668, 0.7649], ["O", 0.7582, 0.449, 0.3038], ["O", 0.6164, 0.92, 0.804], ["O", 0.0276, 0.0782, 0.3009], ["O", 0.8689, 0.4705, 0.8008], ["Al", 0.6939, 0.3019, 0.5439], ["Al", 0.7914, 0.3201, 0.7662], ["Al", 0.9564, 0.7447, 0.381], ["Hf", 0.8412, 0.7487, 0.6752], ["O", 0.9307, 0.9524, 0.439], ["O", 0.5806, 0.0135, 0.3655], ["O", 0.2031, 0.6158, 0.3449], ["O", 0.7553, 0.7635, 0.7463], ["O", 0.5948, 0.8699, 0.6893], ["O", 0.6933, 0.718, 0.2986], ["O", 0.251, 0.401, 0.5387], ["O", 0.0861, 0.3694, 0.6347], ["O", 0.6368, 0.2762, 0.7405], ["O", 0.8529, 0.0375, 0.8694], ["Al", 0.9623, 0.0212, 0.3693], ["Al", 0.2996, 0.7663, 0.4338], ["Al", 0.7519, 0.5421, 0.4816], ["O", 0.6473, 0.6305, 0.6687], ["O", 0.1456, 0.8444, 0.2831], ["O", 0.6832, 0.5571, 0.7946], ["O", 0.5156, 0.4967, 0.5699], ["Al", 0.0667, 0.4456, 0.699], ["O", 0.8088, 0.9713, 0.3447], ["Al", 0.1968, 0.2097, 0.41], ["O", 0.4409, 0.1936, 0.6859], ["Al", 0.9016, 0.8695, 0.7763], ["O", 0.0306, 0.8395, 0.6179], ["O", 0.7051, 0.3086, 0.3811], ["Al", 0.3035, 0.5984, 0.7493], ["O", 0.4867, 0.6515, 0.7537], ["O", 0.3269, 0.2887, 0.2958], ["Al", 0.0456, 0.6874, 0.4759], ["O", 0.0315, 0.8089, 0.4446], ["O", 0.9964, 0.4083, 0.5402], ["O", 0.8329, 0.8971, 0.637], ["O", 0.794, 0.6254, 0.3851], ["Al", 0.002, 0.0887, 0.8347], ["Al", 0.2437, 0.2467, 0.5323], ["Hf", 0.6477, 0.1539, 0.4254], ["Al", 0.7853, 0.8305, 0.4656], ["O", 0.4054, 0.5716, 0.3193], ["O", 0.2923, 0.3427, 0.6733], ["O", 0.9085, 0.8725, 0.2471], ["O", 0.0581, 0.4242, 0.8524], ["O", 0.8155, 0.6407, 0.6048], ["Al", 0.1329, 0.4338, 0.5672], ["O", 0.0495, 0.1967, 0.3895], ["O", 0.8006, 0.7019, 0.5013], ["O", 0.498, 0.4318, 0.737], ["O", 0.7274, 0.0328, 0.5902], ["Al", 0.0415, 0.5357, 0.8192], ["Al", 0.4774, 0.4219, 0.4327], ["Al", 0.645, 0.5414, 0.6121], ["O", 0.2904, 0.8657, 0.3852], ["Al", 0.5156, 0.111, 0.7151], ["O", 0.7848, 0.1893, 0.7935], ["O", 0.0371, 0.3084, 0.7427], ["Al", 0.1952, 0.7596, 0.33], ["Al", 0.6001, 0.6078, 0.7396], ["Al", 0.337, 0.8884, 0.7608], ["Al", 0.4986, 0.3415, 0.5449], ["O", 0.9776, 0.8778, 0.3472], ["Al", 0.0579, 0.9464, 0.2863], ["O", 0.1184, 0.177, 0.5839], ["Al", 0.7771, 0.8747, 0.287], ["Al", 0.9245, 0.4074, 0.4829], ["O", 0.5545, 0.4833, 0.3585], ["Hf", 0.1698, 0.0324, 0.7408], ["O", 0.4004, 0.3289, 0.4913], ["Al", 0.3431, 0.1374, 0.6293], ["O", 0.8074, 0.1116, 0.6808], ["O", 0.8057, 0.156, 0.3949], ["O", 0.5307, 0.2117, 0.5417], ["O", 0.9705, 0.9226, 0.5403], ["O", 0.2295, 0.5986, 0.5732], ["Al", 0.1211, 0.3626, 0.8083], ["O", 0.9605, 0.392, 0.3378], ["Al", 0.0594, 0.5333, 0.3799], ["O", 0.4796, 0.0325, 0.7815], ["H", 0.8722, 0.7827, 0.2417], ["H", 0.2153, 0.8972, 0.2596], ["H", 0.6517, 0.9563, 0.2351], ["H", 0.0567, 0.2996, 0.2477], ["H", 0.623, 0.4755, 0.8083], ["H", 0.1765, 0.8641, 0.9121], ["H", 0.848, 0.0576, 0.9065], ["H", 0.5406, 0.0134, 0.7987]]}, "structure_after_r2scan": {"lattice_angstrom": [[12.271, 0.0, 0.0], [-6.135, 10.627, 0.0], [0.0, 0.0, 24.952]], "sites_fractional": [["Mo", 0.0968, 0.7006, 0.0648], ["Te", 0.764, 0.3699, 0.992], ["Te", 0.7645, 0.3706, 0.1358], ["Mo", 0.265, 0.0402, 0.064], ["Te", 0.9331, 0.7035, 0.9915], ["Te", 0.9308, 0.7031, 0.1356], ["Mo", 0.0985, 0.2054, 0.0636], ["Te", 0.7635, 0.8684, 0.9923], ["Te", 0.7629, 0.8687, 0.1338], ["Mo", 0.2651, 0.5393, 0.0639], ["Te", 0.9321, 0.2054, 0.9921], ["Te", 0.9314, 0.2044, 0.1357], ["Mo", 0.4368, 0.8701, 0.0652], ["Te", 0.0984, 0.5381, 0.9911], ["Te", 0.0981, 0.5356, 0.1372], ["Mo", 0.435, 0.3702, 0.0624], ["Te", 0.0982, 0.04, 0.9912], ["Te", 0.0968, 0.0386, 0.1351], ["Mo", 0.5946, 0.6996, 0.0633], ["Te", 0.2662, 0.3724, 0.9914], ["Te", 0.2696, 0.3722, 0.1342], ["Mo", 0.7644, 0.0383, 0.0636], ["Te", 0.431, 0.7035, 0.9912], ["Te", 0.4321, 0.702, 0.1373], ["Mo", 0.5966, 0.2017, 0.0641], ["Te", 0.2683, 0.8695, 0.9959], ["Te", 0.2662, 0.8714, 0.1358], ["Mo", 0.7645, 0.5378, 0.0635], ["Te", 0.4315, 0.2019, 0.9907], ["Te", 0.4315, 0.2047, 0.1365], ["Mo", 0.9331, 0.8707, 0.0632], ["Te", 0.5993, 0.5368, 0.9903], ["Te", 0.5978, 0.5356, 0.136], ["Mo", 0.9326, 0.372, 0.0637], ["Te", 0.5984, 0.0366, 0.9916], ["Te", 0.6004, 0.0382, 0.137], ["O", 0.8668, 0.5936, 0.7105], ["O", 0.4403, 0.6671, 0.518], ["O", 0.6371, 0.426, 0.4404], ["O", 0.3817, 0.9451, 0.6966], ["Al", 0.7736, 0.0408, 0.8138], ["O", 0.9967, 0.8932, 0.713], ["O", 0.337, 0.3467, 0.3963], ["Al", 0.7008, 0.4388, 0.3675], ["Hf", 0.4161, 0.0297, 0.5043], ["O", 0.6746, 0.7358, 0.4149], ["O", 0.0466, 0.1225, 0.6813], ["Al", 0.6306, 0.9375, 0.5384], ["O", 0.6919, 0.4357, 0.5426], ["Al", 0.5675, 0.3385, 0.7058], ["O", 0.343, 0.828, 0.4984], ["O", 0.0408, 0.6533, 0.3594], ["Al", 0.3146, 0.119, 0.3153], ["Al", 0.1668, 0.1822, 0.2694], ["O", 0.8952, 0.0284, 0.7753], ["Al", 0.9674, 0.2649, 0.3844], ["O", 0.1352, 0.9088, 0.8888], ["Al", 0.9316, 0.7504, 0.5561], ["Al", 0.0972, 0.813, 0.8333], ["O", 0.0588, 0.7181, 0.5427], ["O", 0.5878, 0.0787, 0.6543], ["Al", 0.677, 0.6447, 0.3602], ["O", 0.4263, 0.7225, 0.4097], ["O", 0.4939, 0.8645, 0.5829], ["Hf", 0.8607, 0.4677, 0.6519], ["Al", 0.1578, 0.2618, 0.6455], ["Al", 0.1848, 0.8581, 0.5774], ["Al", 0.8043, 0.324, 0.3172], ["Al", 0.3383, 0.35, 0.7404], ["O", 0.1353, 0.5402, 0.7594], ["O", 0.2694, 0.79, 0.6123], ["O", 0.363, 0.2349, 0.5815], ["O", 0.5894, 0.0271, 0.4977], ["Al", 0.9464, 0.148, 0.7233], ["Al", 0.362, 0.7363, 0.5497], ["Al", 0.7439, 0.1501, 0.6317], ["O", 0.6731, 0.8447, 0.4979], ["O", 0.4195, 0.0684, 0.3129], ["O", 0.7813, 0.2966, 0.6043], ["Al", 0.537, 0.7086, 0.4547], ["Al", 0.3745, 0.6699, 0.3379], ["O", 0.2661, 0.5769, 0.6818], ["O", 0.2824, 0.1951, 0.7633], ["Al", 0.8544, 0.5905, 0.7826], ["O", 0.2057, 0.0565, 0.2587], ["O", 0.1321, 0.2894, 0.2419], ["O", 0.6614, 0.4124, 0.6495], ["Al", 0.7333, 0.0475, 0.3296], ["O", 0.1698, 0.1351, 0.4766], ["O", 0.023, 0.393, 0.4302], ["Al", 0.206, 0.6358, 0.6354], ["O", 0.7741, 0.2752, 0.4877], ["O", 0.688, 0.9354, 0.2678], ["O", 0.1537, 0.6322, 0.446], ["O", 0.4946, 0.5463, 0.4617], ["O", 0.2863, 0.4429, 0.7767], ["O", 0.4727, 0.1067, 0.4361], ["Al", 0.7369, 0.9439, 0.6523], ["Al", 0.4335, 0.9495, 0.3411], ["Al", 0.4356, 0.9338, 0.6316], ["O", 0.3638, 0.0087, 0.594], ["O", 0.2039, 0.0448, 0.6589], ["O", 0.3754, 0.8025, 0.3045], ["O", 0.1277, 0.2318, 0.8401], ["O", 0.2157, 0.8974, 0.7787], ["O", 0.1035, 0.6792, 0.8428], ["Al", 0.421, 0.5125, 0.5258], ["Hf", 0.0336, 0.9969, 0.6196], ["O", 0.8891, 0.3671, 0.7053], ["Al", 0.4014, 0.4176, 0.3316], ["O", 0.9391, 0.7461, 0.8055], ["O", 0.0464, 0.5522, 0.6502], ["O", 0.2169, 0.0871, 0.3722], ["O", 0.0553, 0.98, 0.8077], ["O", 0.2165, 0.961, 0.5176], ["O", 0.7706, 0.1803, 0.2917], ["Al", 0.5482, 0.8083, 0.7534], ["O", 0.9059, 0.5309, 0.4726], ["Al", 0.0784, 0.9581, 0.4792], ["O", 0.3809, 0.7612, 0.7657], ["O", 0.7639, 0.4384, 0.3046], ["O", 0.6295, 0.9136, 0.8046], ["O", 0.0305, 0.0624, 0.3005], ["O", 0.8799, 0.4658, 0.8012], ["Al", 0.7029, 0.2939, 0.5441], ["Al", 0.8017, 0.3148, 0.7673], ["Al", 0.9628, 0.733, 0.3811], ["Hf", 0.8515, 0.7411, 0.6748], ["O", 0.9385, 0.9419, 0.4384], ["O", 0.5864, 0.0019, 0.3663], ["O", 0.2103, 0.6045, 0.3453], ["O", 0.7657, 0.7586, 0.7449], ["O", 0.6043, 0.8633, 0.6896], ["O", 0.6948, 0.7078, 0.2989], ["O", 0.2593, 0.3925, 0.5387], ["O", 0.0958, 0.3622, 0.6349], ["O", 0.6473, 0.2697, 0.7408], ["O", 0.8692, 0.0426, 0.8711], ["Al", 0.9676, 0.0077, 0.3682], ["Al", 0.3077, 0.756, 0.4338], ["Al", 0.7599, 0.5325, 0.4813], ["O", 0.658, 0.6226, 0.6682], ["O", 0.1486, 0.8285, 0.2827], ["O", 0.6946, 0.5526, 0.7931], ["O", 0.5244, 0.488, 0.5698], ["Al", 0.0773, 0.4395, 0.6996], ["O", 0.8133, 0.9587, 0.3441], ["Al", 0.2026, 0.1981, 0.4096], ["O", 0.4517, 0.1871, 0.6857], ["Al", 0.9116, 0.8662, 0.7747], ["O", 0.0405, 0.832, 0.6177], ["O", 0.7134, 0.2996, 0.3822], ["Al", 0.3148, 0.5934, 0.7494], ["O", 0.4977, 0.646, 0.7535], ["O", 0.3287, 0.2741, 0.2956], ["Al", 0.0545, 0.6775, 0.4758], ["O", 0.0396, 0.7987, 0.4446], ["O", 0.0055, 0.4016, 0.5406], ["O", 0.8411, 0.8887, 0.6362], ["O", 0.8001, 0.6147, 0.3853], ["Al", 0.0154, 0.0844, 0.8362], ["Al", 0.2521, 0.2379, 0.5323], ["Hf", 0.6557, 0.1438, 0.4257], ["Al", 0.7934, 0.8207, 0.4657], ["O", 0.41, 0.5581, 0.32], ["O", 0.301, 0.3359, 0.6737], ["O", 0.9094, 0.8605, 0.2457], ["O", 0.0694, 0.4191, 0.8522], ["O", 0.8261, 0.633, 0.6045], ["Al", 0.142, 0.4261, 0.5674], ["O", 0.0555, 0.1849, 0.3887], ["O", 0.8087, 0.6923, 0.5012], ["O", 0.5079, 0.4259, 0.7367], ["O", 0.7363, 0.0252, 0.5903], ["Al", 0.053, 0.5318, 0.8201], ["Al", 0.4841, 0.4114, 0.4324], ["Al", 0.6555, 0.5332, 0.6114], ["O", 0.2966, 0.8541, 0.3854], ["Al", 0.5259, 0.1045, 0.7151], ["O", 0.7956, 0.1838, 0.7942], ["O", 0.0484, 0.3025, 0.7428], ["Al", 0.2016, 0.7477, 0.3297], ["Al", 0.6106, 0.602, 0.7389], ["Al", 0.3462, 0.8815, 0.7612], ["Al", 0.5066, 0.3324, 0.5449], ["O", 0.9816, 0.8634, 0.3464], ["Al", 0.0589, 0.93, 0.2847], ["O", 0.1274, 0.1688, 0.5842], ["Al", 0.7793, 0.8635, 0.2851], ["Al", 0.9329, 0.3972, 0.483], ["O", 0.561, 0.4719, 0.3585], ["Hf", 0.1802, 0.0263, 0.7411], ["O", 0.4078, 0.3202, 0.4916], ["Al", 0.3524, 0.1293, 0.6296], ["O", 0.8183, 0.1045, 0.6807], ["O", 0.8127, 0.1446, 0.3957], ["O", 0.54, 0.2035, 0.5417], ["O", 0.9791, 0.9131, 0.5399], ["O", 0.2387, 0.5907, 0.5736], ["Al", 0.1327, 0.3578, 0.8085], ["O", 0.9667, 0.3823, 0.3385], ["Al", 0.0669, 0.5223, 0.3803], ["O", 0.4889, 0.0268, 0.7813], ["H", 0.8736, 0.7733, 0.2349], ["H", 0.2134, 0.8757, 0.2563], ["H", 0.6577, 0.9528, 0.2353], ["H", 0.0473, 0.2725, 0.247], ["H", 0.6354, 0.4747, 0.81], ["H", 0.1814, 0.889, 0.9145], ["H", 0.8733, 0.0808, 0.9059], ["H", 0.5508, 0.0141, 0.801]]}, "definitions": "The barrier for holes is the channel's valence edge less the insulator's, and that for electrons is the insulator's conduction edge less the channel's. By our own rule, the glass's valence edge passes over one filled level for every 20 anions, which in oxides usually puts it 0.2 to 0.7 eV under the highest, and with nitrogen can put it further. Its conduction edge passes over up to as many empty levels that are spread over fewer than ten atoms.", "run_times": ["r²SCAN and HSE06 on the channel in our DFT code, 2 runs (3 to 12 atoms): 17 to 235 s each on 16 vCPUs (AMD EPYC, Intel Xeon).", "melt, quench and vibrations of the glass with PET-MAD, 6 runs (120 atoms): 1,011 to 3,952 s each on 4 vCPUs (AMD EPYC, Intel Xeon).", "r²SCAN relaxation of the glass in our DFT code, 6 runs (120 atoms): 106 to 282 s each on 16 vCPUs (AMD EPYC, Intel Xeon).", "levels of the glass in our DFT code, once with HSE06 and twice with dielectric-dependent PBE0, 6 runs (120 atoms): 231 to 403 s each on 16 vCPUs (AMD EPYC, Intel Xeon).", "melt and quench of the film with PET-MAD, 16 runs (175 atoms): 2,437 to 3,177 s each on 4 vCPUs (AMD EPYC).", "relaxation of the sheet on the film with PET-MAD and D3, 16 runs (211 atoms): 517 to 1,259 s each on 4 vCPUs (AMD EPYC).", "r²SCAN+rVV10 relaxation of the stack in our DFT code, 16 runs (211 atoms): 103 to 193 s each on 16 vCPUs (AMD EPYC, Intel Xeon)."]}